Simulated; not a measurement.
{"formula": "YO(NO3)", "space_group": "Pcca", "property": "Bader charges", "method": {"name": "r²SCAN+rVV10, with Bader's analysis of the density", "program": "our DFT code", "known_error": "In our tests on over 100 crystals, our DFT code's and VASP's mean charges of an element differed by 0.01 e in the median, and by about 0.3 e at most, in perchlorates, where our DFT code's match a calculation with all the electrons."}, "notes": ["Sites are numbered by element in the order of the structure's list, and are given only where an element's atoms differ by 0.05 e or more.", "A Bader charge is not an oxidation state: in a salt it's usually smaller, and in an alloy it also counts how the atoms share the space.", "Our own script averages the atoms' charges, and gives any maximum of the density on a bond between two like atoms of a non-metal or metalloid to those atoms.", "The remaining notes are on the crystal's structure and ground state.", "The gap in r²SCAN+rVV10 is typically 20 to 30% too narrow, by our tests."], "caution": "The crystal's structure or ground state is in some doubt; see the notes after the results.", "structure": {"cell": {"a": 5.449, "b": 9.185, "c": 5.45}, "sites": [["Y", "4c", 0, 0.1228, 0.25], ["N", "4c", 0, 0.6434, 0.25], ["O", "4c", 0, 0.5136, 0.25], ["O", "4d", 0.25, 0, 0.0105], ["O", "8f", 0.1404, 0.2823, 0.8926]], "relaxed_in": "r²SCAN+rVV10", "starting_structure": "a calculated one from the Materials Project"}, "values": {"mean_charges_e": {"Y": 2.26, "N": 0.93, "O": -0.8}, "charges_of_unlike_sites_e": {"O1": -0.4, "O2": -1.4, "O3": -0.69}, "mean_basin_volumes_Å3": {"Y": 12.4, "N": 5.1, "O": 12.7}}, "ground_state": {"method": "r²SCAN+rVV10", "program": "our DFT code", "energy_above_hull_meV_per_atom": 0, "magnetic_order": "none"}, "notes_on_the_results": {"notes": ["The remaining notes are on the crystal's structure and ground state.", "Only estimates put some other structures of this formula higher, so one may still be lower. They rest partly on a stored DFT result in our DFT code's r²SCAN, shifted by a fit to the scale of our DFT code's r²SCAN+rVV10, and partly on a structure that a learned potential relaxed, and DFT didn't."]}, "run_times": {"this_property": ["Our DFT code, r²SCAN+rVV10 single point with Bader charges (24 atoms, 150 k-points): 14 s on 16 vCPUs (AMD EPYC)."]}}